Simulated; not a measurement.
{"formula": "C17H16N2", "space_group": "P-1", "property": "point defect", "of": {"defect": "P on N's site", "site": ["N", "2i", 0.1676, 0.8679, 0.1912]}, "method": {"name": "DD-RSH-CAM supercell at one k-point, with the atoms held where r²SCAN+rVV10 left them after a search in PBEsol, and corrected for its size", "program": "VASP 6.6.1, with our DFT code for the band gap and the permittivities, and pydefect 0.10.1 for the correction"}, "notes": ["Charges from +2 to −2 were calculated, in a supercell of 140 atoms whose images lie 10.4 Å apart. There, at one mean-value k-point, away from Γ, VASP relaxed 17 defect structures with PBEsol, and then, with r²SCAN+rVV10, the best at each charge that the defect held. A relaxation stops, often at its first step in the second functional, once it is predicted to gain under 4 meV more in the first or 8 meV in the second, and that gain is counted. One that runs out of steps may have up to 50 meV left. The size correction (after Kumagai and Oba) uses a static permittivity of 2.7 to 3.6 by axis. Of two sites it is on the one that is lowest at a charge of 0, by 0.22 eV in PBEsol. Its other charges were started only there, and on another site its levels may differ.", "An electron that might trap itself beside it wasn't sought. Only the nearest neighbours are listed, so longer bonds may be left out.", "The remaining notes are on the crystal's structure and ground state.", "In a crystal of molecules, the gap in r²SCAN+rVV10 was typically 35 to 45% narrower than by G₀W₀ in our tests."], "caution": "Some of these results are doubtful; see the notes after them.", "structure": {"cell": {"a": 7.842, "b": 8.358, "c": 9.931, "alpha": 82.32, "beta": 89.11, "gamma": 79.53}, "sites": [["C", "2i", 0.0334, 0.3086, 0.4294], ["C", "2i", 0.0175, 0.754, 0.6836], ["C", "2i", 0.0449, 0.7225, 0.4459], ["C", "2i", 0.1475, 0.848, 0.6713], ["C", "2i", 0.1803, 0.2139, 0.9666], ["C", "2i", 0.1766, 0.8158, 0.4332], ["C", "2i", 0.1972, 0.3761, 0.9703], ["C", "2i", 0.2272, 0.8778, 0.5472], ["C", "2i", 0.2529, 0.9122, 0.0635], ["C", "2i", 0.2574, 0.8536, 0.3002], ["C", "2i", 0.2729, 0.0882, 0.0575], ["C", "2i", 0.3091, 0.4137, 0.0644], ["C", "2i", 0.3867, 0.1259, 0.152], ["C", "2i", 0.4061, 0.289, 0.1527], ["C", "2i", 0.4272, 0.2543, 0.6216], ["C", "2i", 0.4419, 0.8776, 0.3005], ["C", "2i", 0.4367, 0.4236, 0.6601], ["H", "2i", 0.0059, 0.6752, 0.357], ["H", "2i", 0.0454, 0.269, 0.2197], ["H", "2i", 0.0929, 0.1842, 0.8936], ["H", "2i", 0.1351, 0.3816, 0.42], ["H", "2i", 0.1238, 0.4732, 0.8994], ["H", "2i", 0.1869, 0.9009, 0.7569], ["H", "2i", 0.1715, 0.8971, 0.9796], ["H", "2i", 0.3268, 0.9532, 0.5389], ["H", "2i", 0.3223, 0.5402, 0.0673], ["H", "2i", 0.2998, 0.2226, 0.6435], ["H", "2i", 0.3355, 0.5173, 0.6078], ["H", "2i", 0.3805, 0.8334, 0.0564], ["H", "2i", 0.4188, 0.4244, 0.7693], ["H", "2i", 0.4379, 0.542, 0.3667], ["H", "2i", 0.4488, 0.2552, 0.5122], ["H", "2i", 0.4976, 0.3145, 0.2241], ["N", "2i", 0.1676, 0.8679, 0.1912], ["N", "2i", 0.4936, 0.0045, 0.2375]], "relaxed_in": "r²SCAN+rVV10", "starting_structure": "a measured one from the Crystallography Open Database"}, "values": {"host_band_gap_eV": 5.34, "stable_charges": [0], "further_charges_may_be_stable": true, "transition_levels": []}, "ground_state": {"method": "r²SCAN+rVV10", "program": "our DFT code", "energy_above_hull_meV_per_atom": 181, "magnetic_order": "none"}, "notes_on_the_results": {"notes": ["VASP then ran DD-RSH-CAM on two of the defect's structures and on the perfect cell, with the atoms held. Those are the states that were stable in r²SCAN or might become so, and the hybrid hasn't tested any other charge. The valence-band top is the perfect cell's highest level, moved by r²SCAN's step from its k-point to the true top, and the gap of 5.3 eV is DD-RSH-CAM's by our DFT code. DD-RSH-CAM's share of exact exchange falls from 100% at short range to 34% at long range, which is the inverse of the crystal's electronic permittivity, and is half way between at 0.4 Å.", "A charge of −1 isn't counted, since its last carriers may belong to the host, and stay near the defect only in so small a cell. But it may be a real state of the defect.", "As the Fermi level rises through the gap, the defect's charge seems to go from 0 to −1. (0/−1) isn't settled, and came out 4.69 eV above the valence-band top and 0.65 eV below the conduction-band bottom. No positive state was found to be stable in the gap.", "Counting from the valence-band top, the study from r²SCAN+rVV10's energies, in HSE06's gap of 3.6 eV, has no level in the gap.", "At a charge of 0, it has 2 C at 1.69 to 1.83 Å, where N had 2 C at 1.28 to 1.46 Å, and lies 0.3 Å off the site. At a charge of −1, with one unpaired electron and 59% of the atoms' spin on one P, one C and one N, it has 2 C at 1.72 to 1.85 Å, where N had 2 C at 1.28 to 1.46 Å, and lies 0.4 Å off the site, and 3 H atoms have moved 0.6 to 0.7 Å off their sites.", "At a charge of −1, DD-RSH-CAM leaves a force of 1.9 eV/Å, net of any in the perfect cell, on an atom, so that state might gain up to some tenths of an eV by relaxing.", "The remaining notes are on the crystal's structure and ground state.", "Its volume ends 7% smaller than in the measured structure from which it began. The calculation leaves out thermal and zero-point expansion."], "on_the_method": {"known_error": "This sort of defect wasn't checked systematically, but donors' levels deeper than 0.1 eV were 0.4 eV from measured ones on average, and anion vacancies' 0.2 eV."}}, "run_times": {"this_property": ["Our DFT code, r²SCAN DFPT permittivity and Born charges with their ground state (70 atoms, 32 k-points, further k-points of its own for the field's response): 64 s on 16 vCPUs (Intel Xeon).", "Our DFT code, RPA@r²SCAN dielectric matrix at one q-point with its ground state (70 atoms, 1 k-point, 2,646 empty bands, 100 eV screening cutoff): 2.0 min on 16 vCPUs (Intel Xeon).", "Our DFT code, DD-RSH-CAM single point (70 atoms, 18 k-points): 5.1 min on 32 vCPUs (Intel Xeon).", "Our DFT code, DD-RSH-CAM's screened stand-in single point with band energies (70 atoms, 18 k-points, bands at 2 k-points): 7.0 min on 32 vCPUs (Intel Xeon).", "Our DFT code, r²SCAN single point, 2 runs (70 atoms): 6 s (18 k-points) and 14 s (64 k-points) on 16 vCPUs (AMD EPYC).", "Our DFT code, r²SCAN single point with band energies, 3 runs (70 atoms): from 12 s (18 k-points, bands at 44 k-points) to 29 s (40 k-points, bands at 4 k-points) on 16 vCPUs, summing to 58 s.", "Our DFT code, HSE06 single point with band energies (70 atoms, 18 k-points, bands at 2 k-points): 5.7 min on 32 vCPUs (Intel Xeon).", "Our DFT code, r²SCAN DFPT Γ-point phonons, permittivity and Born charges with their ground state (70 atoms, 32 k-points, further k-points of its own for the field's response): 5.3 min on 16 vCPUs (Intel Xeon).", "pydefect, finite-size charge corrections, 16 runs: 2 to 3 s each on 4 vCPUs, summing to 33 s.", "Its runs, timed or not, include those on the perfect crystal, and the semilocal search for the defect's structures."]}}